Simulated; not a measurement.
{"formula": "VTeS", "space_group": "P3m1", "property": "relaxed structure and formation energy", "method": {"name": "r²SCAN+rVV10", "program": "dft", "known_error": "On layered crystals in our tests, it missed measured formation enthalpies by 0.08 eV per atom and volumes by 1.9% on average. Its competing phases and elements may have used any of our builds. Put on one zero, their energies agreed within 0.13 meV per atom in nine of ten, but about one magnetic run in fifty ended in another state."}, "notes": ["A learned potential took the relaxation's first steps, and DFT finished it. No distortion of lower symmetry was looked for, except any that an order of spins or orbitals brings, so the crystal may be unstable against one.", "The values with spin–orbit coupling rest on a further run, with no atom moved and the spins started along c. All the others leave it out.", "The hull is built from a list of measured and predicted phases of these elements, in the same method. Most of those were relaxed by a learned potential and then loosely by DFT, which in a few left the potential's cell as it was.", "In our tests the cohesive energies of 22 transition metals missed by 0.4 eV per atom on average, and a compound carries its elements' errors in proportion.", "The states at the Fermi level are averaged over about 0.1 eV.", "The formation energy is relative to bcc V, trigonal Te and orthorhombic S₈.", "Without a U, r²SCAN+rVV10 can turn an insulating sulfide or selenide with moments into a metal, as r²SCAN did GaV₄S₈ in our tests, though most such metals had no gap in HSE06 either.", "r²SCAN+rVV10 can give a metal moments that are too large, or that the real one lacks, and can choose the wrong order."], "structure": {"cell": {"a": 3.466, "c": 6.374}, "sites": [["V", "1a", 0, 0, 0], ["Te", "1b", "1/3", "2/3", 0.3005], ["S", "1c", "2/3", "1/3", 0.8095]], "relaxed_in": "r²SCAN+rVV10", "before_relaxation": {"source": "a calculated one from the Alexandria database", "space_group": "P3m1", "cell": {"a": 3.43, "c": 6.68}, "sites": [["V", "1a", 0, 0, 0], ["Te", "1b", "1/3", "2/3", 0.2826], ["S", "1c", "2/3", "1/3", 0.8111]]}}, "values": {"formation_energy_eV_per_atom": -0.764, "energy_above_hull_meV_per_atom": 144, "cohesive_energy_eV_per_atom": 4.27, "band_gap_eV": 0.0, "states_at_fermi_level_per_eV_per_atom": 0.31, "unenhanced_sommerfeld_coefficient_mJ_per_K2_per_mol_of_atoms": 0.72, "density_g_per_cm3": 5.27, "volume_Å3_per_atom": 22.1, "magnetic_order": "antiferromagnetic", "kind_of_order_is_decided_in_this_method": true, "net_moment_μB_per_formula_unit": 0.0, "formation_energy_with_spin_orbit_eV_per_atom": -0.763, "band_gap_with_spin_orbit_eV": 0.0, "states_at_fermi_level_with_spin_orbit_per_eV_per_atom": 0.31, "dimensions_of_bonding": 2, "is_polar": true, "nearest_neighbours_Å": {"V–S": 2.34, "V–Te": 2.77}, "neighbours": {"V": "3 S at 2.34 Å and 3 Te at 2.77 Å [VS₃Te₃ octahedron, angles 77 to 96°]", "Te": "3 V at 2.77 Å", "S": "3 V at 2.34 Å"}, "shortest_distances_of_other_pairs_Å": {"V–V": 3.47}, "lowest_mixture_of_other_formulas": [{"formula": "V3S4", "space_group": "C2/m", "share_of_atoms": 0.583, "formation_energy_eV_per_atom": -1.323, "structure_is_from": "the Materials Project"}, {"formula": "VTe2", "space_group": "Pa-3", "share_of_atoms": 0.25, "formation_energy_eV_per_atom": -0.547, "structure_is_by_analogy": true}, {"formula": "Te", "share_of_atoms": 0.167}], "energy_above_that_mixture_meV_per_atom": 144}, "notes_on_the_results": {"notes": ["Through its 3 Te and 3 S, V shares edges with 6 V.", "The strongest bonds, judged by their lengths, form layers, and the shortest contact between those is Te–S at 3.81 Å.", "Another structure of this formula, one from Alexandria in space group C2/m, lies 38 meV per atom below the crystal. That structure has a formation energy of −0.802 eV per atom and 21.8 Å³ per atom, and is listed with 6 atoms in its primitive cell. On its own mesh of k-points, that structure's gap is zero in r²SCAN+rVV10 (a full calculation may find another magnetic order, and a gap that differs by about 1 eV).", "In its magnetic order, a distortion strains the crystal by up to 1.3% and shifts atoms by up to 0.05 Å, which is averaged out in the structure that is given. Before that averaging, half of V has 3 S (2 at 2.33 and 1 at 2.38 Å) and half has 3 S (2 at 2.33 and 1 at 2.35 Å)."]}, "run_times": {"relaxation_and_ground_state": ["The learned potential PET-OMat, first guess at the structure, which DFT may not use (3 atoms): 9 s on 4 vCPUs (AMD EPYC).", "r²SCAN+rVV10 single point, 10 runs: from 5 s (3 atoms, 192 k-points, spin-polarised, light settings) to 23 s (6 atoms, 288 k-points, spin-polarised, light settings) on 4 vCPUs (Intel Xeon), summing to 2.1 min.", "r²SCAN+rVV10 single point, 6 runs (spin-polarised, light settings): from 10 s (6 atoms, 288 k-points) to 36 s (12 atoms, 144 k-points) on 16 vCPUs, summing to 1.7 min.", "r²SCAN+rVV10 relaxation, 9 runs (spin-polarised): from 22 s (3 atoms, 726 k-points, 9 steps) to 2.9 min (12 atoms, 1,152 k-points, 5 steps) on 16 vCPUs (Intel Xeon), summing to 11 min.", "r²SCAN+rVV10 single point with band energies (12 atoms, 1,152 k-points, bands at 252 k-points, spin-polarised): 1.9 min on 16 vCPUs (Intel Xeon).", "r²SCAN+rVV10 single point with density of states (12 atoms, 108 k-points, 864-point k-mesh for the density of states, spin-polarised): 25 s on 16 vCPUs (AMD EPYC).", "r²SCAN+rVV10+SOC single point with density of states (12 atoms, 108 k-points, 864-point k-mesh for the density of states): 2.6 min on 16 vCPUs (Intel Xeon).", "Together these used 4.8 vCPU-hours."]}}